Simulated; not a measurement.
{"formula": "Ba8NiPdAu2", "space_group": "P2/m", "property": "surface energy and work function", "of": {"face": "(0 1 0)", "terminations": ["Ba2Pd, with Ba2Au at 2.41 Å beneath it as cut", "Ba2Au, with Ba2Ni at 2.34 Å beneath it as cut"]}, "method": {"name": "r²SCAN on a slab", "program": "dft", "known_error": "In our r²SCAN tests, work functions were 0.2 eV too low on average and up to 0.7 (37 faces of 16 crystals), and five elements' mean surface energies within 21% of measurement; compounds' are untested."}, "notes": ["The surface stress is rough: in our test on one face of a metal, it went from 0.8 to 1.9 N/m with the mesh and the thickness.", "The cut breaks 3.4 Ba–Au (3.26 Å) and 3.4 Ba–Pd (3.20 Å) bonds per nm², for the two new faces together.", "The slab's two sides differ, so its energy and stress are their means, and any pair of numbers is in the order of the terminations.", "The slab is bare and stoichiometric. A learned potential (PET-OMat) chose its cut and starting positions, from which r²SCAN relaxed it, with its middle held. A reconstruction may have been missed, and no other thickness was tried.", "The values leave out spin–orbit coupling."], "structure": {"cell": {"a": 7.611, "b": 9.502, "c": 7.669, "beta": 90.23}, "sites": [["Ba", "2m", 0.2818, 0, 0.2973], ["Ba", "2n", 0.2866, 0.5, 0.3021], ["Ba", "4o", 0.2007, 0.245, 0.8137], ["Ni", "1a", 0, 0, 0], ["Pd", "1b", 0, 0.5, 0], ["Au", "2l", 0.5, 0.2481, 0.5]], "relaxed_in": "r²SCAN", "starting_structure": "a calculated one from the Alexandria database", "slab": {"atoms": 24, "thickness_A": 19.0, "surface_cell": {"a": 7.61, "b": 7.67, "gamma": 90.2}}}, "values": {"mean_surface_energy_J_per_m2": 0.48, "work_function_eV": [2.3, 2.45], "mean_tensile_surface_stress_averaged_over_directions_N_per_m": 0.2, "outer_atoms_move_out_from_slab_middle_A": [{"Ba": -0.02, "Pd": -0.32}, {"Ba": -0.11, "Au": -0.07}]}, "ground_state": {"method": "r²SCAN", "program": "dft", "energy_above_hull_meV_per_atom": 27, "magnetic_order": "none"}, "notes_on_the_results": {"notes": ["Another cut of this face gives 0.48 J/m², as the mean of its two sides.", "Another cut of this face gives 0.51 J/m²."]}, "run_times": {"this_property": ["The learned potential PET-OMat, first guess at the structure, which DFT may not use (12 atoms): 9 s on 4 vCPUs (AMD EPYC).", "The learned potential PET-OMat, screening and relaxations of candidate slabs, 3 runs (at most 112 atoms): from 58 s (1 face) to 3.0 min (14 faces) on 16 vCPUs, summing to 5.4 min.", "r²SCAN relaxation in a fixed cell, 7 runs (cell with vacuum): from 66 s (24 atoms, 25 k-points, 4 steps) to 2.9 min (48 atoms, 12 k-points, 7 steps) on 16 vCPUs (AMD EPYC), summing to 11 min.", "r²SCAN single point, 12 runs: from 38 s (12 atoms, 432 k-points) to 3.5 min (48 atoms, 24 k-points, cell with vacuum) on 16 vCPUs, summing to 18 min.", "Together these used 9.1 vCPU-hours.", "These runs were for 7 cuts of its faces together."]}}